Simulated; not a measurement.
{"formula": "ZnGa2Te3Se", "space_group": "P1", "property": "dielectric response", "method": {"name": "r²SCAN perturbation theory for the field, and r²SCAN+rVV10 finite displacements for the vibrations, at 0 K", "program": "dft", "known_error": "In our tests against measurements, in r²SCAN, electronic permittivities of main-group and closed-shell compounds were typically 4% too high (65 crystals), and static ones under 20 were 4% off (85, mostly measured at room temperature)."}, "notes": ["In our tests on crystals that have gaps under 1.5 eV and no Pb or Bi, the electronic permittivity was up to 40% off.", "The indices and the reflectance, at normal incidence, hold well below the gap and above the vibrations, and the polarisability is by Clausius and Mossotti's relation. A single permittivity is a mean over directions, and the single index and the reflectance follow from the mean electronic permittivity. The principal indices are listed lowest first, and the birefringence is their spread.", "Tensors have x along a and y in the plane of a and b, and a Born tensor is that of the atom at its site's listed position, with a row for each direction of the field. An element's sites are numbered in the structure's order.", "The listed frequencies are harmonic, at Γ and transverse, with each degenerate set given once. Stability away from Γ wasn't calculated.", "The static permittivity is for a cell that keeps its shape, so it leaves out any part from a piezoelectric strain.", "The values leave out spin–orbit coupling.", "The remaining notes are on the crystal's structure and ground state.", "The gap in r²SCAN+rVV10 is typically 20 to 30% too narrow, by our tests.", "With spin–orbit coupling a gap in r²SCAN+rVV10 is usually too narrow, so it needn't be nearer the real one than the gap without."], "values": {"static_permittivity": 11.3, "electronic_permittivity": 8.59, "ionic_permittivity": 2.74, "refractive_index": 2.93, "principal_refractive_indices": [2.869, 2.942, 2.98], "birefringence": 0.111, "reflectance_below_the_gap": 0.241, "electronic_polarisability_Å3_per_formula_unit": 34.1, "static_permittivity_tensor": [[11.2, 0.1, -0.1], [0.1, 11.1, 0.1], [-0.1, 0.1, 11.7]], "electronic_permittivity_tensor": [[8.58, 0.12, -0.21], [0.12, 8.49, 0.19], [-0.21, 0.19, 8.7]], "born_charges_e": [{"site": "Zn", "mean": 2.06, "tensor": [[2.13, -0.34, 0], [0.35, 2.2, 0.05], [-0.04, -0.07, 1.87]]}, {"site": "Ga1", "mean": 2.56, "tensor": [[2.62, 0.55, -0.05], [-0.58, 2.54, 0.01], [0.11, 0.03, 2.52]]}, {"site": "Ga2", "mean": 2.57, "tensor": [[2.39, -0.21, -0.02], [0.21, 2.4, 0], [0.01, 0.04, 2.92]]}, {"site": "Te1", "mean": -1.64, "tensor": [[-1.8, -0.44, -0.25], [-0.42, -1.49, 0.28], [-0.36, 0.46, -1.64]]}, {"site": "Te2", "mean": -1.63, "tensor": [[-1.48, 0.43, -0.61], [0.39, -1.79, -0.46], [-0.47, -0.32, -1.62]]}, {"site": "Te3", "mean": -1.69, "tensor": [[-1.55, 0.42, 0.37], [0.45, -1.79, 0.51], [0.24, 0.26, -1.73]]}, {"site": "Se", "mean": -2.23, "tensor": [[-2.31, -0.42, 0.56], [-0.39, -2.06, -0.39], [0.52, -0.4, -2.31]]}], "infrared_active_frequencies_cm-1": [63, 67, 79, 82, 88, 103, 118, 144, 157, 169, 173, 190, 196, 202, 208, 215, 226, 231], "permittivity_that_each_adds": [0.04, 0.08, 0.02, 0.02, 0.01, 0.17, 0.03, 0.02, 0.01, 0.27, 0.24, 0.48, 0.06, 0.33, 0.17, 0.27, 0.33, 0.18], "other_optical_frequencies_cm-1": [], "highest_polar_longitudinal_frequency_cm-1": 246}, "structure": {"cell": {"a": 5.868, "b": 5.879, "c": 7.085, "alpha": 114.37, "beta": 113.48, "gamma": 90.86}, "sites": [["Zn", "1a", 0, 0, 0], ["Ga", "1a", 0.5206, 0.5226, 0.0012], ["Ga", "1a", 0.7549, 0.2819, 0.5158], ["Te", "1a", 0.1411, 0.121, 0.735], ["Te", "1a", 0.3788, 0.88, 0.2753], ["Te", "1a", 0.9136, 0.4189, 0.2733], ["Se", "1a", 0.6231, 0.6417, 0.7478]], "relaxed_in": "r²SCAN+rVV10", "starting_structure": "a calculated one from the Open Quantum Materials Database"}, "ground_state": {"method": "r²SCAN+rVV10", "program": "dft", "energy_above_hull_meV_per_atom": 12, "magnetic_order": "none"}, "notes_on_the_results": {"notes": ["Of the 2.74 that the ions add to the mean permittivity, 0.48 comes from the vibration at 190 cm⁻¹ (kinetic energy 59% Ga and 34% Te), 0.33 from that at 202 cm⁻¹ (64% Ga and 33% Te) and 0.33 from that at 226 cm⁻¹ (57% Ga and 38% Se). The lowest vibration that adds 0.1 or more is at 103 cm⁻¹ (72% Te and 22% Ga), and adds 0.17. The polar vibrations' mean frequency, weighted by what each adds and taken over inverse squares, is 160 cm⁻¹. That leaves out those under 67 cm⁻¹, which together add only 0.04.", "The lowest optical vibration's kinetic energy is 59% Te, 18% Zn and 15% Ga, and the highest one's 65% Ga and 27% Se."]}, "run_times": {"this_property": ["r²SCAN+rVV10 finite-difference Γ-point phonons with their ground state (7 atoms, 96 k-points): 2.2 min on 16 vCPUs (AMD EPYC).", "r²SCAN DFPT permittivity and Born charges with their ground state (7 atoms, 96 k-points, 294-point k-mesh for the density and further k-points of its own for the field's response): 98 s on 16 vCPUs (AMD EPYC).", "Together these used 61 vCPU-minutes."]}}